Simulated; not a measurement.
{"formula": "Ca2Mg5Zn4", "space_group": "Immm", "property": "plasma frequency and Fermi velocity", "method": {"name": "r²SCAN", "program": "The DFT code and BoltzTraP2 26.3.1", "known_error": "In our tests on 28 metals, its plasma frequencies missed the measured ones by 13% in the median and were mostly too high, most of all in the magnets Fe and FeSn, at 1.7 and 2.6 times the measured."}, "notes": ["BoltzTraP2 interpolated the bands from 2811 irreducible k-points. The sums over the Fermi surface are at 300 K, without spin–orbit coupling. The plasma frequency is Drude's, unscreened. All electrons are taken to have one mean free path λ, which isn't calculated. Correlations that make electrons heavier are left out."], "values": {"plasma_frequency_eV": 4.6, "rms_fermi_velocity_1e5_m_per_s": 6.34, "resistivity_times_mean_free_path_1e-16_ohm_m2": 15.8, "lowest_plasma_frequency_eV": 4.08, "highest_plasma_frequency_eV": 4.9, "resistivity_times_mean_free_path_along_best_axis_1e-16_ohm_m2": 14.1, "resistivity_times_mean_free_path_along_worst_axis_1e-16_ohm_m2": 19.4}, "structure": {"cell": {"a": 5.853, "b": 8.694, "c": 9.452}, "sites": [["Ca", "4i", 0, 0, 0.2091], ["Mg", "2b", 0, 0.5, 0.5], ["Mg", "8n", 0.2495, 0.3087, 0], ["Zn", "8l", 0, 0.3461, 0.2541]], "relaxed_in": "r²SCAN", "starting_structure": "a calculated one from the Alexandria database"}, "ground_state": {"method": "r²SCAN", "program": "dft", "energy_above_hull_meV_per_atom": 58, "magnetic_order": "none"}, "notes_on_the_results": {"notes": ["The plasma frequency is 4.90 eV along c, 4.78 along b and 4.08 along a, with a root mean square of 4.60. On their own k-mesh, these sums have 0.44 states per eV and atom at the Fermi level.", "The resistivity times λ is 14.1 × 10⁻¹⁶ Ω m² along c, 14.8 along b and 19.4 along a, with a harmonic mean of 15.8."]}, "run_times": {"this_property": ["r²SCAN single point with band energies, 10 runs (11 atoms, 180 k-points): from 12 s (bands at 144 k-points) to 35 s (bands at 320 k-points) on 16 vCPUs, summing to 3.7 min.", "BoltzTraP2, band interpolation and Boltzmann transport, 5 runs (11 atoms): from 7 s (7 bands, 59 irreducible k-points) to 67 s (8 bands, 2,811 irreducible k-points) on 4 vCPUs (AMD EPYC), summing to 1.7 min.", "Together these used 66 vCPU-minutes."]}}